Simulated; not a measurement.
{"film": "amorphous In–Ga–Zn oxide (In:Ga:Zn = 2:2:1)", "defect": "one added H", "method": "Plane-wave PAW DFT in VASP 6.6.1, with the potentials In_d, Ga_d_GW, Zn, O and H, at 450 eV, in a periodic amorphous cell of about 72 metal atoms, made self-consistent at the one k-point (¼, ¼, ¼). Each run begins with a rough one in PBEsol, which in a charged cell gives a BRMIX warning, as it starts from neutral atoms. Every run is a single point at a structure that r²SCAN relaxed in our DFT code, in a cell that a learned potential had quenched. A defect's structure is a minimum from a search about one site. It needn't be the lowest there, nor its charge the stable one. The cell has one defect for about 100 O, and a uniform background cancels any charge. Its O are matched to the perfect film's by the least movement, which also names any vacant site, and a distance from the defect is from the nearest of that site and its H. r²SCAN and LAK are meta-GGAs, and HSE06 is a screened hybrid. A quadrupole coupling, as NMR sees it, is C_Q = eQV_zz/h, where V_zz is the largest principal value in size of the electric field gradient at the nucleus, with the atoms at rest and no spin. η is that tensor's asymmetry, from 0 to 1, and near 1 the sign of C_Q means little. Q is 2.85783 for ²H, −25.58 for ¹⁷O, 772 for ¹¹⁵In, 107 for ⁷¹Ga and 122 for ⁶⁷Zn, in mb (Pyykkö, Mol. Phys. 116, 1328, 2018), the last good to 8%. The cores are frozen, so their polarisation is left out. The atoms described are any H, any hydroxyl's O, the nearest metal to any H on metal and, where electrons are trapped, the nearby metal or pair of metals whose spheres gain most s electrons in r²SCAN. Beside an H, those must also match the metals that hold the electrons in our DFT code. If that leaves no O or no metal, the most changed one is added, which is that within 4 Å whose 1s level the defect moves most, up or down. In, Ga and Zn count as bonded to O within 2.65, 2.35 and 2.5 Å, and to H within 2.45, 2.2 and 2.25, and H to O within 1.3.", "film's_making": "The film is modelled by 8 cubic, periodic and stoichiometric cells of 168 atoms, with no surface and no hydrogen of their own. A learned potential cooled each from a melt, at 10 K/ps from 1,900 to 700 K, at no pressure. r²SCAN relaxed the cells to zero pressure, though a cube keeps a shear stress of about 1 GPa, and aged them: it put a vacancy (neutral, and +2) or a proton at each O, or a hydride beside each metal atom, relaxed, undid that and relaxed again, and kept any form that was over 0.04 eV lower with no O–O or metal–metal bond. A wider search can still find lower ones. A sputtered or ALD film isn't made so, and its structure may differ.", "known_errors": "Against PySCF's r²SCAN with all electrons in 11 small molecules, the gradients at In, Ga and Zn were on average 10 to 12% too small with the usual potentials, and 2 to 4% with semicore ones, which free the next s and p shells. With either they were about 4% too small at O, and 3% too large at H. In four cells of amorphous InGaZnO₄, semicore potentials raised In's by 10%, Ga's by 9% and Zn's by 4%. No value here is corrected for that. In five defects' cells with the usual potentials, a cutoff of 600 eV or four k-points moved an element's in r²SCAN by under 1% on average. No larger cell was tried, and no second code has repeated a film.", "lab_check": "Against seven measured couplings of Zn, Ga and O in crystalline oxides and hydroxides, r²SCAN's median miss was 20%, which misses our bar of 15%, LAK's 20% and HSE06's 18%. r²SCAN's were 20 to 26% too small at three Ga, 43% at the one Zn, and up to 17% too large at three O. With semicore potentials, which we tried afterwards, its median miss was 18%. We found none at In or H, or in a film.", "series": "Quadrupole couplings: added H atoms in amorphous In–Ga–Zn oxide (In:Ga:Zn = 2:2:1)", "cell": {"name": "cell 3, site 80", "atoms_with_no_defect": "In28 Ga28 Zn14 O98", "side_Å": 12.84, "film's_density_g/cm³": 5.88}, "charge": "−1", "hydrogen_is": "H on metal", "atoms_within_4_Å_of_the_defect_or_described_below,_by_their_numbers_in_this_cell,_xyz_in_Å": "H 168: 0.00 0.00 0.00; Ga 28: 0.94 -0.69 1.19; Zn 61: -1.46 0.72 0.43; O 162: 2.36 -0.48 -0.16; O 100: -0.10 2.48 0.88; O 105: -0.17 0.00 2.64; O 80: 0.41 -2.50 0.92; O 161: -2.04 0.87 -1.54; O 152: -2.59 -0.90 0.76; O 81: -1.49 -1.82 -1.77; In 21: -0.75 -0.15 -2.91; Ga 52: -0.79 -2.89 -0.51; In 13: 0.55 2.96 -1.02; O 114: 1.38 -0.63 -2.94; O 82: 0.34 1.85 -2.87; O 147: 2.46 -0.88 2.33; O 123: 2.46 2.24 -1.39; Ga 36: 3.46 1.02 -0.38; O 143: -3.05 1.90 0.82; Zn 60: 2.93 -1.42 -1.83; In 9: -3.40 -0.96 -1.19; Zn 66: 1.62 2.77 1.93; Ga 30: 2.18 1.12 -2.91", "about_this_form": ["This form came from a search for H on metal, which usually isn't the lowest at this charge: in r²SCAN a hydroxyl beside a metal–metal bond is often lower.", "The film doesn't go back once this defect is undone, so its changes include a lasting rearrangement."], "nuclei": [{"nucleus": "²H of atom 168", "is": "an H on metal", "neighbours_(and_how_many_O_each_metal_has)": "Ga at 1.67 Å (4 O), Zn at 1.68 Å (4 O); nearest O at 2.42 and 2.63 Å", "C_Q_MHz": {"r²SCAN": 0.063, "LAK": 0.065, "HSE06": 0.065}, "η": {"r²SCAN": 0.52, "LAK": 0.51, "HSE06": 0.52}}, {"nucleus": "¹⁷O of atom 100", "is": "the most changed O within 4 Å", "neighbours_(and_how_many_O_each_metal_has)": "Zn at 2.04 Å (4 O), In at 2.06 Å (5 O), In at 2.25 Å (5 O), Zn at 2.27 Å (4 O)", "from_the_defect_Å": 2.63, "in_the_perfect_film": "Zn at 1.97 Å (4 O), In at 2.06 Å (6 O), In at 2.15 Å (5 O)", "moved_from_there_Å": 0.37, "in_the_perfect_film_in_r²SCAN": {"C_Q_MHz": 4.1, "η": 0.69}, "C_Q_MHz": {"r²SCAN": 2.77, "LAK": 2.61, "HSE06": 2.93}, "η": {"r²SCAN": 0.84, "LAK": 0.89, "HSE06": 0.79}}, {"nucleus": "⁷¹Ga of atom 28", "is": "the nearest metal to an H on metal", "neighbours": "O at 1.90, 1.91, 1.95 and 1.97 Å; H at 1.67 Å; nearest metal Zn at 2.88 Å", "from_the_defect_Å": 1.67, "in_the_perfect_film": "O at 1.90, 1.90, 1.96, 2.00 and 2.02 Å; nearest metal Zn at 2.76 Å", "moved_from_there_Å": 0.32, "in_the_perfect_film_in_r²SCAN": {"C_Q_MHz": 9.8, "η": 0.76}, "C_Q_MHz": {"r²SCAN": -13.7, "LAK": -14.0, "HSE06": -14.2}, "η": {"r²SCAN": 0.99, "LAK": 0.98, "HSE06": 1.0}}], "other_atoms_within_4_Å": {"columns": "the atom (and its neighbours), its distance from the defect in Å, C_Q in MHz in the perfect film in r²SCAN, the same here in r²SCAN, LAK and HSE06, and η here in r²SCAN", "rows": ["Zn 61 (4 O and 1 H, was 4 O) 1.68 23.6 -15.6 -16.3 -16.3 0.94", "O 162 (InGa2Zn) 2.42 3.03 2.98 2.85 3.00 0.94", "O 105 (InGa2, was InGa2Zn) 2.64 3.66 4.89 4.61 5.09 0.79", "O 80 (In2Ga2, was InGa2) 2.69 3.78 3.07 2.92 3.16 0.64", "O 161 (In2GaZn) 2.70 -2.90 1.66 1.60 1.80 0.95", "O 152 (InGaZn) 2.85 4.97 -4.91 -4.67 -5.12 0.90", "O 81 (In2Ga) 2.95 5.75 5.19 4.87 5.37 0.59", "In 21 (6 O) 3.01 138 -211 -208 -221 0.40", "Ga 52 (4 O) 3.04 -13.5 -18.2 -18.3 -19.0 0.87", "In 13 (5 O, was 6 O) 3.18 -263 -197 -195 -210 0.81", "O 114 (InGa2Zn) 3.31 3.14 3.05 2.88 3.21 0.36", "O 82 (In2GaZn) 3.43 1.79 1.74 1.65 1.82 0.33", "O 147 (InGa2) 3.50 -4.28 4.16 3.93 4.32 0.92", "O 123 (InGa2) 3.61 2.91 3.28 3.03 3.45 0.92", "Ga 36 (5 O) 3.63 19.1 16.5 16.5 17.1 0.33", "O 143 (In3Zn) 3.68 -1.91 -2.01 -1.95 -2.09 0.86", "Zn 60 (5 O) 3.73 30.1 30.3 30.9 30.5 0.15", "In 9 (6 O) 3.73 224 195 192 204 0.33", "Zn 66 (4 O) 3.75 15.1 15.8 16.0 16.1 0.53", "Ga 30 (5 O) 3.80 -9.8 -10.4 -10.5 -10.7 0.67"]}, "run_times": ["r²SCAN ground state, with core levels and field gradients, in VASP, 2 runs (168 to 169 atoms): 672 to 775 s each on 16 vCPUs (AMD EPYC).", "LAK ground state, with core levels and field gradients, in VASP (169 atoms): 791 s on 16 vCPUs (AMD EPYC).", "HSE06 ground state, with core levels and field gradients, in VASP (169 atoms): 4,101 s on 16 vCPUs (AMD EPYC)."]}